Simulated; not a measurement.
{"film": "amorphous In–Ga–Zn oxide (In:Ga:Zn = 3:2:1)", "defect": "one H in an oxygen vacancy", "method": "Plane-wave PAW DFT in VASP 6.6.1, with the potentials In_d, Ga_d_GW, Zn, O and H, at 450 eV, in a periodic amorphous cell of about 72 metal atoms, made self-consistent at the one k-point (¼, ¼, ¼). Each run begins with a rough one in PBEsol, which in a charged cell gives a BRMIX warning, as it starts from neutral atoms. Every run is a single point at a structure that r²SCAN relaxed in our DFT code, in a cell that a learned potential had quenched. A defect's structure is a minimum from a search about one site. It needn't be the lowest there, nor its charge the stable one. The cell has one defect for about 100 O, and a uniform background cancels any charge. Its O are matched to the perfect film's by the least movement, which also names any vacant site, and a distance from the defect is from the nearest of that site and its H. r²SCAN and LAK are meta-GGAs, and HSE06 is a screened hybrid. A shift is a core electron's binding energy, as XPS sees it, less its element's mean in the perfect cell. An initial-state shift has no hole, and is that of the depth of r²SCAN's 1s level, for the metals too. A shift with the hole comes from the cost in total energy of taking an electron from one atom's O 1s, In 3d, Ga 2p or Zn 2p shell and out of the cell, while the valence electrons relax, without spin, and the atoms and the other core electrons are held. That cost less the 1s level's depth is set against its mean over eight O, or two atoms of that metal, drawn at random from the perfect cell, and the difference is added to the initial-state shift. A defect's cell is aligned with the perfect one on the levels of the half of the atoms that lie furthest from the defect. The atoms described are any hydroxyl's O, the nearest metal to any H on metal and, where electrons are trapped, the nearby metal or pair of metals whose spheres gain most s electrons in r²SCAN. Beside an H, those must also match the metals that hold the electrons in our DFT code. If that leaves no O or no metal, the most changed one is added, which is that within 4 Å whose 1s level the defect moves most, up or down. In, Ga and Zn count as bonded to O within 2.65, 2.35 and 2.5 Å, and to H within 2.45, 2.2 and 2.25, and H to O within 1.3.", "film's_making": "The film is modelled by 8 cubic, periodic and stoichiometric cells of 174 atoms, with no surface and no hydrogen of their own. A learned potential cooled each from a melt, at 10 K/ps from 1,900 to 700 K, at no pressure. r²SCAN relaxed the cells to zero pressure, though a cube keeps a shear stress of about 1 GPa, and aged them: it put a vacancy (neutral, and +2) or a proton at each O, or a hydride beside each metal atom, relaxed, undid that and relaxed again, and kept any form that was over 0.04 eV lower with no O–O or metal–metal bond. A wider search can still find lower ones. A sputtered or ALD film isn't made so, and its structure may differ.", "known_errors": "An initial-state shift can have the wrong sign beside a defect: in our first 450 or so defects, r²SCAN's hole added 0.4 to 1.0 eV at a hydroxyl, and took 0.3 to 1.0 eV from a metal with trapped electrons, 0.2 ± 0.1 from a hydride's metal and 0.1 ± 0.2 from an O beside a vacancy. Beside a charged defect that was alone, with no free carriers, the shifts would be roughly 0.2 eV higher for each positive charge and lower for each negative one, which can be 100% of them, and that isn't added. The few drawn atoms leave the zero of the shifts with a hole unsure by about 0.04 eV, or 8% of a shift of 0.5 eV. In five defects' cells, a cutoff of 600 eV or four k-points moved r²SCAN's shifts by at most 0.01 eV, or 2% of their mean size. Between gases, such shifts were within about 5% of those of PySCF with all electrons, though each metal had only two or three gases. No larger cell was tried, and no second code has repeated a film.", "lab_check": "Against hydroxyls' measured O 1s shifts in eight crystalline hydroxides and oxyhydroxides, r²SCAN's were 14% (0.16 eV) off on average, mostly too small, which passes our bar of 25%. LAK's and HSE06's were 12% off. In amorphous InGaZnO₄, ZnGa₂O₄ and ZnAl₂O₄, seven separations of O 1s from a metal's line, less the same in that metal's own oxide, were 92% (0.23 eV) off in r²SCAN, which misses that bar, though the sources themselves scatter by 0.1 to 0.3 eV. The shifts of metal–metal bonds in GaSe and InSe had the right sign and were 33% too small, but are too few for a test. No shift at a vacancy or a hydride was checked.", "series": "XPS shifts: single H atoms in oxygen vacancies in amorphous In–Ga–Zn oxide (In:Ga:Zn = 3:2:1)", "cell": {"name": "cell 6, site 108", "atoms_with_no_defect": "In36 Ga24 Zn12 O102", "side_Å": 13.09, "film's_density_g/cm³": 6.15}, "charge": "−1", "hydrogen_is": "H on metal", "metals_about_the_vacant_site_in_the_perfect_film": "InGa2", "atoms_within_4_Å_of_the_defect_or_described_below,_by_their_numbers_in_this_cell,_xyz_in_Å": "the vacant site: -0.16 -0.28 0.30; H 173: 0.00 0.00 0.00; Ga 41: 0.18 1.50 0.41; In 17: -0.20 -0.72 -2.01; O 139: -1.63 -0.88 2.03; O 113: 0.75 -2.30 -1.00; O 122: -1.98 0.40 -1.71; O 76: 1.94 2.01 0.34; Ga 58: 0.03 -1.53 2.84; O 128: -0.38 2.64 -1.00; O 72: -0.50 1.98 2.04; O 109: 1.49 0.51 -2.43; O 147: 1.81 -0.90 2.47; In 34: -2.49 1.21 2.29; Ga 49: -3.45 -0.21 -0.77; Zn 61: -0.04 -3.74 0.04; O 170: 0.60 -3.22 2.07; Ga 55: -1.94 2.30 -1.89; In 23: 3.05 1.35 -1.38; O 168: -3.43 -2.06 -0.40; O 93: -3.84 0.65 0.79; In 24: -3.04 -2.40 1.88; Ga 36: 2.44 -2.60 -1.81; In 2: -1.11 -0.64 5.11", "about_this_form": ["A wider search in r²SCAN has since found a lower form at this site and charge.", "In r²SCAN this form's highest filled level lies over the conduction edge or within 0.3 eV of it, so in a larger cell the band may take its electrons.", "Its H is bonded as at charge +1, and metals nearby trap the two further electrons. Except in Ga-rich films with no In, such forms nearly always lie over their site's form at +1 in HSE06, even with the Fermi level at the conduction edge."], "atoms": [{"line": "O 1s of atom 93", "is": "the most changed O within 4 Å", "neighbours_(and_how_many_O_each_metal_has)": "Ga at 1.82 Å (4 O), Zn at 1.95 Å (4 O), In at 2.10 Å (6 O)", "from_the_defect_Å": 3.83, "in_the_perfect_film": "Ga at 1.84 Å (4 O), Zn at 1.98 Å (4 O), In at 2.07 Å (5 O)", "moved_from_there_Å": 0.58, "initial-state_shift_in_r²SCAN_eV": 0.02, "of_which_the_change_from_the_perfect_film_eV": -0.37, "shift_with_the_hole_eV": {"r²SCAN": 0.08, "LAK": 0.08, "HSE06": 0.06}}, {"line": "Ga 2p of atom 41", "is": "the nearest metal to an H on metal", "neighbours": "O at 1.82, 1.83 and 1.90 Å; H at 1.57 Å; nearest metal In at 3.19 Å", "from_the_defect_Å": 1.57, "in_the_perfect_film": "O at 1.82, 1.82, 1.85 and 1.87 Å; nearest metal Ga at 3.15 Å", "moved_from_there_Å": 0.1, "initial-state_shift_in_r²SCAN_eV": -0.16, "of_which_the_change_from_the_perfect_film_eV": 0.08, "shift_with_the_hole_eV": {"r²SCAN": -0.32, "LAK": -0.35, "HSE06": -0.35}}, {"line": "Ga 2p of atom 58", "is": "a metal with a share of the trapped electrons", "neighbours": "O at 1.92, 1.94 and 1.96 Å; nearest metal In at 2.70 Å", "from_the_defect_Å": 2.84, "in_the_perfect_film": "O at 1.85, 1.85, 1.88 and 1.91 Å; nearest metal In at 3.03 Å", "moved_from_there_Å": 1.05, "s_electrons_gained_in_r²SCAN": 0.13, "initial-state_shift_in_r²SCAN_eV": 0.0, "of_which_the_change_from_the_perfect_film_eV": -0.04, "shift_with_the_hole_eV": {"r²SCAN": -0.86, "LAK": -0.93, "HSE06": -0.98}}, {"line": "In 3d of atom 2", "is": "a metal with a share of the trapped electrons", "neighbours": "O at 2.17, 2.18, 2.23, 2.25 and 2.27 Å; nearest metal Ga at 2.70 Å", "from_the_defect_Å": 4.92, "in_the_perfect_film": "O at 2.14, 2.15, 2.17, 2.20, 2.26 and 2.28 Å; nearest metal Ga at 3.23 Å", "moved_from_there_Å": 0.25, "s_electrons_gained_in_r²SCAN": 0.09, "initial-state_shift_in_r²SCAN_eV": -0.34, "of_which_the_change_from_the_perfect_film_eV": -0.1, "shift_with_the_hole_eV": {"r²SCAN": -0.93, "LAK": -0.98, "HSE06": -1.09}}], "other_atoms_within_4_Å": {"columns": "the atom (and its neighbours), its distance from the defect in Å, its initial-state shift in r²SCAN, and the change in that from the perfect film, in eV", "rows": ["In 17 (5 O and 1 H, was 5 O) 2.15 0.52 0.34", "O 139 (In2Ga) 2.35 -0.26 -0.35", "O 113 (InGaZn) 2.57 -0.17 0.28", "O 122 (InGa2) 2.65 0.31 0.14", "O 76 (In2Ga) 2.81 -0.19 -0.04", "O 128 (InGa2) 2.85 0.12 -0.14", "O 72 (In2Ga) 2.87 -0.33 -0.18", "O 109 (In2Ga) 2.89 0.16 -0.02", "O 147 (InGa2) 2.99 -0.18 -0.05", "In 34 (6 O, was 5 O) 3.41 -0.17 -0.29", "Ga 49 (4 O) 3.45 0.00 0.04", "Zn 61 (4 O, was 5 O) 3.47 0.26 0.07", "O 170 (In2GaZn) 3.51 -0.13 -0.09", "Ga 55 (4 O) 3.55 -0.10 -0.03", "In 23 (5 O) 3.61 -0.14 -0.02", "O 168 (In2Ga) 3.79 0.26 0.20", "In 24 (5 O) 3.91 0.30 -0.29", "Ga 36 (5 O) 4.00 -0.17 0.13"]}, "initial-state_shifts_in_r²SCAN_of_the_cell's_101_O": {"mean_change_from_the_perfect_film_of_the_11_within_4_Å_eV": -0.06, "greatest_eV": {"here": 0.88, "at_the_same_sites_in_the_perfect_film": 0.77}, "number_over_+0.8_eV": {"here": 1, "at_the_same_sites_in_the_perfect_film": 0}}, "rough_addition_to_the_shifts_beside_the_defect_if_it_were_alone,_with_no_background_or_free_carriers,_as_a_point_charge_in_the_film's_calculated_static_permittivity_eV": -0.19, "mean_seconds_for_one_hole_on_16_vCPUs,_with_the_last_two_starting_from_r²SCAN's_orbitals": {"the start in PBEsol": 322, "r²SCAN": 480, "LAK": 568, "HSE06": 3422}, "run_times": ["r²SCAN ground state, with core levels and field gradients, in VASP, 2 runs (174 atoms): 574 to 757 s each on 16 vCPUs (AMD EPYC, Intel Xeon).", "single points with a core hole in r²SCAN, then LAK, then HSE06, in VASP, 4 runs (174 atoms): 4,069 to 5,302 s each on 16 vCPUs (AMD EPYC, Intel Xeon).", "LAK ground state, with core levels and field gradients, in VASP (174 atoms): 560 s on 16 vCPUs (AMD EPYC).", "HSE06 ground state, with core levels and field gradients, in VASP (174 atoms): 4,290 s on 16 vCPUs (AMD EPYC)."]}